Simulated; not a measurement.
{"reaction": "HfEt2 → HfEt + Et", "what": "Loss of Et from diethylhafnium as a radical, in the gas", "ligands": {"Et": "ethyl"}, "about": "Each species is calculated as one uncharged molecule in vacuum, in its lowest form found, whatever its form in a real solid, liquid or vapour. Molecules are chosen to fill series, and some have never been made.", "series": ["Loss of Et from MEt2 as a radical, in the gas", "Loss of X from HfX2 as a radical, in the gas", "Loss of Et from HfEtₙ as a radical, in the gas"], "method": {"program": "The DFT code, in Gaussian basis sets, with all electrons and scalar relativity (X2C).", "structures": "Shapes, conformers and spins were searched with the learned potential OrbMol-v2. The lowest few of each spin were then relaxed in PBE0-D3(BJ), which also gave the harmonic vibrations. That used x2c-TZVPPall on C and H, and the energies' basis on other atoms.", "energies": "Single points on those structures, each with a search for lower electronic states, in x2c-TZVPPall (quadruple zeta from K on) with added diffuse functions, and with no counterpoise correction. Open shells are unrestricted, and so is a singlet where that lowers it. Each species has the spin that is lowest in ωB97M-V, which is the main method. ωB97M(2) is a double hybrid. Its second-order term can fail badly for a partly filled d shell, above all in the first row.", "CCSD(T)": "On restricted Hartree–Fock orbitals, in x2c-TZVPPall, plus MP2's change on going to x2c-QZVPPall with added diffuse functions. Hf to Hg instead have cc-pwCVTZ-PP and cc-pwCVQZ-PP, with core potentials. The valence is correlated, with any shells just under it, and the rest is frozen. It isn't extrapolated to a complete basis.", "thermal_terms": "An ideal gas at 1 bar, of rigid rotors with PBE0-D3(BJ)'s unscaled harmonic vibrations. The entropy of modes under about 100 cm⁻¹ is damped by Grimme's formula. Only one conformer counts, so entropies and free energies of floppy molecules are rough. All the methods share these terms, and the spin–orbit shift.", "charges_and_bond_orders": "Intrinsic charges and spin populations come from the DFT code's own form of intrinsic atomic orbitals, and bond orders are Wiberg–Mayer indices in similar orbitals.", "spin_orbit_coupling": "Its shift is that of self-consistent two-component PBE0, in a triple-zeta basis with spin–orbit core potentials on heavy atoms. A light degenerate radical has its first-order lowering instead, and a free F, Cl or Br atom has its hydride's shift plus that lowering (an atom's from the DFT code's built-in PBE atom)."}, "check_against_measurements": "This reaction counts as unchecked, as the check had too few cases like it. On 30 measured transition metals' bond enthalpies (nearly all to F, Cl or methyl, and none of them to Zr or Hf), ωB97M-V is off by a mean of 18 kJ/mol (4.8%), and passes the marks that were set beforehand.", "check_of_the_search": "Of 139 random reactions that were searched again, with 2.5 times the effort and other random starts, 0 of 263 species and 2 of 32 saddles came out over 4 kJ/mol lower. The largest fall in a barrier was 41 kJ/mol (13%). The reaction enthalpies moved by a mean of 0.1 kJ/mol (0.04%). That leaves out 1 whose repeat hadn't ended.", "products_less_reactants": {"enthalpy_at_298_K_kJ_per_mol": {"ωB97M-V": 272.2, "PBE0-D3(BJ)": 274.5, "r²SCAN-D4": 269.5, "ωB97M(2)": 283.4, "CCSD(T)": 279.6}, "agreement": "The 5 values agree on its sign. They span 14 kJ/mol, or 5% of ωB97M-V's.", "its_parts_kJ_per_mol": {"ωB97M-V electronic energy": 289.1, "spin–orbit shift": -8.6, "PBE0-D3(BJ) zero-point energy": -10.4, "heating to 298 K": 2.0}, "PBE0-D3(BJ)_entropy_at_298_K_J_per_mol_K": 172, "ωB97M-V_Gibbs_energy_at_1_bar_kJ_per_mol": {"298 K": 221, "500 K": 185, "700 K": 149}, "D3(BJ)_dispersion's_part_of_PBE0's_value_kJ_per_mol": 8.2}, "the_broken_bond_in_PBE0-D3(BJ)": {"ligand": "Et", "distances_Å": {"Hf–C": 2.164}, "bond_order": 0.91, "relaxed_force_constant_N_per_m": 194, "ligand's_intrinsic_charge_e": -0.35, "ligand's_Bader_charge_e": -0.57, "electronic_energy_to_part_the_unrelaxed_fragments_kJ_per_mol": 328, "their_relaxation_afterwards_kJ_per_mol": {"the rest": -1, "the ligand": -36}}, "ceilings_on_the_rate": {"method": "A rough ceiling, as no path was searched: the equilibrium constant, times the rate at which the two products would rejoin if every collision of hard spheres 5 Å across did so, and at most kT/h. A barrier to rejoining, a change of spin or the need to line up makes the real rate lower, perhaps by powers of ten. It's the forward rate alone, in the high-pressure limit, so a small molecule at a reactor's pressure can be far slower, and a surface far faster. The rates aren't checked against measurements, and an error of 10 kJ/mol changes one 8-fold at 300 °C. The methods share their entropies, whose error can be tenfold too, and isn't in the spread.", "200 °C": {"log10_of_the_rate_per_s": {"ωB97M-V": -11.1, "PBE0-D3(BJ)": -11.3, "r²SCAN-D4": -10.8, "ωB97M(2)": -12.3, "CCSD(T)": -11.9}, "spread_across_methods_in_powers_of_ten": 1.5, "in_ωB97M-V": {"set_by": "the products' parting", "ΔH_kJ_per_mol": 271, "log10_of_the_prefactor_of_exp(−ΔH/RT)_per_s": 18.9}}, "300 °C": {"log10_of_the_rate_per_s": {"ωB97M-V": -5.8, "PBE0-D3(BJ)": -6.0, "r²SCAN-D4": -5.6, "ωB97M(2)": -6.8, "CCSD(T)": -6.5}, "spread_across_methods_in_powers_of_ten": 1.3, "in_ωB97M-V": {"set_by": "the products' parting", "ΔH_kJ_per_mol": 270, "log10_of_the_prefactor_of_exp(−ΔH/RT)_per_s": 18.8}}, "400 °C": {"log10_of_the_rate_per_s": {"ωB97M-V": -2.1, "PBE0-D3(BJ)": -2.3, "r²SCAN-D4": -1.9, "ωB97M(2)": -3.0, "CCSD(T)": -2.7}, "spread_across_methods_in_powers_of_ten": 1.1, "in_ωB97M-V": {"set_by": "the products' parting", "ΔH_kJ_per_mol": 269, "log10_of_the_prefactor_of_exp(−ΔH/RT)_per_s": 18.7}}}, "species": [{"species": "HfEt2", "name": "diethylhafnium", "formula": "C4H10Hf", "spin": "singlet", "spins_tried": ["singlet", "triplet"], "electronic_energies_of_other_low_spins_over_this_one_kJ_per_mol": {"triplet": {"ωB97M-V": 56.9, "PBE0-D3(BJ)": 31.9, "r²SCAN-D4": 26.3, "ωB97M(2)": 49.8}}, "starts_relaxed": {"by the learned potential": 66, "by DFT, until clearly higher": 6}, "in_PBE0-D3(BJ)": {"bonds_to_the_centre": [{"ligand": "Et", "count": 1, "distances_Å": {"Hf–C": 2.164}, "bond_order": 0.91, "relaxed_force_constant_N_per_m": 194, "ligand's_intrinsic_charge_e": -0.35}, {"ligand": "Et", "count": 1, "distances_Å": {"Hf–C": 2.132}, "bond_order": 0.98, "relaxed_force_constant_N_per_m": 192, "ligand's_intrinsic_charge_e": -0.33}], "angles_degrees": {"C–Hf–C": [127]}, "centre's_charge_e": {"intrinsic": 0.68, "Bader": 1.14}, "dipole_moment_D": 0.39, "highest_filled_level_eV": -4.7, "orbital_gap_eV": 3.36, "zero_point_energy_kJ_per_mol": 327.6, "entropy_at_298_K_J_per_mol_K": 407, "strongest_harmonic_infrared_bands_[cm⁻¹,km/mol]": [[384, 33], [530, 24], [3033, 55], [3064, 31], [3112, 30]], "atoms_Å": "Hf 0.000 0.000 0.000; C -2.579 -0.536 1.614; C -1.483 0.525 1.486; H -3.322 -0.437 0.821; H -3.110 -0.474 2.569; H -2.186 -1.558 1.547; H -0.819 0.498 2.377; H -1.900 1.536 1.463; C 0.354 2.618 -2.084; C 0.700 1.222 -1.600; H -0.703 2.688 -2.351; H 0.538 3.359 -1.304; H 0.932 2.920 -2.963; H 0.536 0.465 -2.402; H 1.783 1.139 -1.351"}}, {"species": "HfEt", "name": "ethylhafnium", "formula": "C2H5Hf", "spin": "doublet", "⟨S²⟩_in_ωB97M-V": 0.763, "spins_tried": ["doublet", "quartet"], "starts_relaxed": {"by the learned potential": 34, "by DFT, until clearly higher": 10}, "in_PBE0-D3(BJ)": {"bonds_to_the_centre": [{"ligand": "Et", "count": 1, "distances_Å": {"Hf–C": 2.129}, "bond_order": 1.0, "relaxed_force_constant_N_per_m": 176, "ligand's_intrinsic_charge_e": -0.3}], "centre's_charge_e": {"intrinsic": 0.3, "Bader": 0.52}, "centre's_intrinsic_spin_population": 1.03, "dipole_moment_D": 0.16, "highest_filled_level_eV": -4.37, "orbital_gap_eV": 2.88, "zero_point_energy_kJ_per_mol": 161.4, "entropy_at_298_K_J_per_mol_K": 323, "strongest_harmonic_infrared_bands_[cm⁻¹,km/mol]": [[418, 18], [1196, 20], [2929, 20], [3033, 35], [3094, 20]], "atoms_Å": "Hf 0.000 0.000 0.000; C 0.886 0.689 -3.033; C 0.689 1.204 -1.615; H -0.047 0.305 -3.451; H 1.612 -0.127 -3.063; H 1.247 1.468 -3.711; H -0.041 2.034 -1.573; H 1.628 1.600 -1.183"}}, {"species": "Et", "name": "ethyl radical", "formula": "C2H5", "smiles": "[CH2]C", "spin": "doublet", "⟨S²⟩_in_ωB97M-V": 0.753}], "run_times": ["search over shapes, conformers and spins, with the learned potential OrbMol-v2, 3 runs (7 to 15 atoms): 14 to 102 s each on 4 vCPUs (AMD EPYC, Intel Xeon).", "PBE0-D3(BJ) relaxations and vibrations, in the DFT code (15 atoms): 1,568 s on 8 vCPUs (AMD EPYC).", "single points in four functionals, with PBE0's charges and bond orders, in the DFT code, 2 runs (15 atoms): 383 to 471 s each on 8 vCPUs (AMD EPYC).", "PBE0-D3(BJ) relaxations and vibrations, in the DFT code, 2 runs (7 to 8 atoms): 20 to 1,839 s each on 4 vCPUs (AMD EPYC).", "single points in four functionals, with PBE0's charges and bond orders, in the DFT code, 2 runs (7 to 8 atoms): 19 to 387 s each on 4 vCPUs (AMD EPYC).", "PBE0 single points without and with spin–orbit coupling, in the DFT code, 3 runs (7 to 15 atoms): 6 to 127 s each on 4 vCPUs (AMD EPYC).", "CCSD(T) in a triple-zeta basis, and MP2 in a quadruple-zeta one, in the DFT code (15 atoms): 198 s on 16 vCPUs (AMD EPYC).", "CCSD(T) in a triple-zeta basis, and MP2 in a quadruple-zeta one, in the DFT code (8 atoms): 284 s on 8 vCPUs (AMD EPYC).", "CCSD(T) in a triple-zeta basis, and MP2 in a quadruple-zeta one, in the DFT code (7 atoms): 9 s on 4 vCPUs (AMD EPYC).", "PBE0-D3(BJ) single points of the two unrelaxed fragments, in the DFT code (8 atoms): 34 s on 4 vCPUs (AMD EPYC)."]}